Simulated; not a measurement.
{"formula": "SrRuO4Cl", "space_group": "P-1", "property": "effective masses", "method": {"name": "r²SCAN without spin–orbit coupling or phonons, as the bare bands' conductivity masses, averaged over each edge's carriers at 300 K", "program": "The DFT code and BoltzTraP2 26.3.1"}, "notes": ["A carrier's mass is the harmonic mean over directions.", "The distance to the next band is the least at one k-point, among the states within 0.1 eV of the edge.", "A density-of-states mass is that of one band with both spins which would hold as many carriers.", "The moments are held in their order, which a real crystal may have lost at 300 K. Another order, even of nearly the same energy, can halve or double a heavy mass.", "Coordinates of k are in the reciprocal axes of the conventional cell.", "The remaining notes are on the crystal's structure and ground state.", "r²SCAN can choose the wrong magnetic order, or give one to a crystal that really has none."], "caution": "Some of these results are doubtful; see the notes after them.", "values": {"electron_mass_mₑ": 6.7, "electron_masses_by_direction_mₑ": {"at 3° from a": 3.4, "at 16° from [01−1]": 8.9, "at 22° from [011]": 28}, "electron_density_of_states_mass_mₑ": 5.7, "effective_density_of_conduction_states_at_300_K_per_cm3": 3.5e+20, "conduction_bottom_at": "near k = (0.02, 0.38, −0.24)", "distance_to_the_next_conduction_band_of_its_spin_eV": 0.02, "distance_to_the_conduction_bottom_of_the_other_spin_eV": 0.24, "hole_mass_mₑ": 8.5, "hole_masses_by_direction_mₑ": {"at 17° from b": 5.0, "at 22° from [1−11]": 8.6, "at 10° from the normal to the bc plane": 28}, "hole_density_of_states_mass_mₑ": 6.3, "effective_density_of_valence_states_at_300_K_per_cm3": 4e+20, "valence_top_at": "near k = (0.34, 0.5, 0.09)", "distance_to_the_next_valence_band_of_its_spin_eV": 0.01, "distance_to_the_valence_top_of_the_other_spin_eV": 1.13}, "structure": {"cell": {"a": 5.487, "b": 7.207, "c": 7.255, "alpha": 77.62, "beta": 72.03, "gamma": 82.16}, "sites": [["Sr", "2i", 0.2273, 0.381, 0.2222], ["Ru", "2i", 0.4096, 0.796, 0.3322], ["Cl", "2i", 0.1892, 0.7184, 0.9048], ["O", "2i", 0.1608, 0.6471, 0.461], ["O", "2i", 0.2793, 0.0135, 0.2471], ["O", "2i", 0.3864, 0.217, 0.5281], ["O", "2i", 0.4353, 0.3224, 0.8611]], "relaxed_in": "r²SCAN", "starting_structure": "a calculated one from the Alexandria database"}, "ground_state": {"method": "r²SCAN", "program": "dft", "energy_above_hull_meV_per_atom": 84, "magnetic_order": "ferromagnetic", "kind_of_order_is_decided_in_this_method": false}, "notes_on_the_results": {"notes": ["HSE06 puts the conduction bottom at zone-boundary point k = (0, 0.5, 0.5), so the electrons' masses may differ from these.", "HSE06 puts the valence top at zone-boundary point k = (0.5, 0.5, 0), so the holes' masses may differ from these.", "The gap of these bands, 0.27 eV, is well under HSE06's, 1.57, so their edges may be other states than the real ones, or have other shapes.", "The remaining notes are on the crystal's structure and ground state.", "The crystal's relaxation began in space group C2/m with 14 atoms in the primitive cell, and didn't keep that symmetry.", "The magnetic order is undecided, since the lowest states are too close to rank with confidence.", "The gap depends on the order: in r²SCAN and on the same k-points, another state, with opposed spins and no net moment, has a gap that is 0.09 eV wider.", "Without a U, the gap in r²SCAN of a compound with moments on an open d shell can be several times too narrow.", "The ground state leaves out spin–orbit coupling, which is strong on Ru, and can change or remove the moments, and with them the order and any gap."], "on_the_method": {"known_error": "We have no test on magnets or on bands as narrow as its electrons' and holes', whose masses depend strongly on the functional, and whose real carriers often hop as small polarons."}}, "run_times": {"this_property": ["r²SCAN single point with band energies, 5 runs (14 atoms, 160 k-points, spin-polarised): from 18 s (bands at 2 k-points) to 1.7 min (bands at 320 k-points) on 16 vCPUs, summing to 4.1 min.", "BoltzTraP2, band interpolation and Boltzmann transport (14 atoms, 6 bands, 371 irreducible k-points): 3 s on 4 vCPUs (Intel Xeon).", "Together these used 66 vCPU-minutes."]}}